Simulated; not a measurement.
{"formula": "ErTaO4", "space_group": "C2/c", "property": "infrared spectrum", "method": {"name": "r²SCAN, from the harmonic vibrations at Γ and the Born charges", "program": "our DFT code", "known_error": "In our tests of r²SCAN on 200 measured infrared and Raman lines of 41 crystals, half of the frequencies were within 1.6% and nine in ten within 7%, soft ones worst, but no intensity was compared with a measurement; none of those tests used our PAW files with 4f in the core."}, "notes": ["By symmetry, the optical modes are 8Ag + 10Bg, seen in Raman spectra alone; and 7Au + 8Bu, seen in infrared spectra alone.", "Only a few kinds of bond are examined in naming a mode's motion, so it may also stretch others.", "The lines are at their harmonic, transverse frequencies. Stability away from Γ wasn't calculated. Intensities are areas, averaged over directions and for a mole of the formula as it's written. A relative one has the largest as 100, and is null where symmetry forbids the line. Brackets give the direction of the field that is absorbed. Only the main shares of the kinetic energy are given.", "The values leave out spin–orbit coupling.", "The remaining notes are on the crystal's structure and ground state.", "Er is calculated as trivalent, with its 4f electrons held in the core, so their moment and levels are left out. Its PAW file is pslibrary's, regenerated with an added f projector that was set by agreement with VASP.", "The gap in r²SCAN is usually too narrow, but the 4f levels that are left out, above all Pr's and Tb's, can really lie inside a wide gap, and make the real one narrower still.", "The ground state's values with spin–orbit coupling are our DFT code's without it, plus the changes that VASP finds in r²SCAN, since our DFT code can't add it with our PAW files that hold 4f electrons in the core."], "caution": "Some of these results are doubtful; see the notes after them.", "structure": {"cell": {"a": 6.944, "b": 10.861, "c": 5.038, "beta": 130.93}, "sites": [["Er", "4e", 0, 0.1311, 0.25], ["Ta", "4e", 0, 0.603, 0.25], ["O", "8f", 0.1598, 0.289, 0.6605], ["O", "8f", 0.2452, 0.4687, 0.2148]], "relaxed_in": "r²SCAN", "starting_structure": "a calculated one from the Materials Project"}, "values": {"infrared_active_lines": 15, "strongest_line_cm-1": 549, "its_intensity_km_per_mol": 1255, "total_intensity_km_per_mol": 5765, "highest_polar_longitudinal_frequency_cm-1": 835, "lines": [{"frequency_cm-1": 107, "symmetry": "Ag", "relative_intensity": null, "raman_active": true, "kinetic_energy": "Ta 52%, Er 39%"}, {"frequency_cm-1": 109, "symmetry": "Bg", "relative_intensity": null, "raman_active": true, "kinetic_energy": "Er 63%, Ta 35%"}, {"frequency_cm-1": 127, "symmetry": "Bg", "relative_intensity": null, "raman_active": true, "kinetic_energy": "Er 79%, Ta 20%"}, {"frequency_cm-1": 133, "symmetry": "Au (∥ b)", "relative_intensity": 0, "raman_active": false, "kinetic_energy": "Er 53%, Ta 43%"}, {"frequency_cm-1": 159, "symmetry": "Bu (⊥ b)", "relative_intensity": 3, "raman_active": false, "kinetic_energy": "Ta 43%, Er 33%, O 24%"}, {"frequency_cm-1": 169, "symmetry": "Bg", "relative_intensity": null, "raman_active": true, "kinetic_energy": "Ta 53%, Er 39%"}, {"frequency_cm-1": 171, "symmetry": "Bu (⊥ b)", "relative_intensity": 57, "raman_active": false, "kinetic_energy": "O 84%", "motion": "bends TaO₄ groups"}, {"frequency_cm-1": 173, "symmetry": "Bu (⊥ b)", "relative_intensity": 18, "raman_active": false, "kinetic_energy": "Er 47%, O 33%, Ta 20%"}, {"frequency_cm-1": 178, "symmetry": "Ag", "relative_intensity": null, "raman_active": true, "kinetic_energy": "Er 59%, Ta 30%"}, {"frequency_cm-1": 187, "symmetry": "Bu (⊥ b)", "relative_intensity": 9, "raman_active": false, "kinetic_energy": "O 56%, Er 26%, Ta 18%"}, {"frequency_cm-1": 194, "symmetry": "Bg", "relative_intensity": null, "raman_active": true, "kinetic_energy": "Ta 71%, Er 16%", "motion": "shifts TaO₄ groups"}, {"frequency_cm-1": 240, "symmetry": "Ag", "relative_intensity": null, "raman_active": true, "kinetic_energy": "O 99%", "motion": "turns TaO₄ groups"}, {"frequency_cm-1": 256, "symmetry": "Au (∥ b)", "relative_intensity": 38, "raman_active": false, "kinetic_energy": "O 92%", "motion": "bends TaO₄ groups"}, {"frequency_cm-1": 295, "symmetry": "Au (∥ b)", "relative_intensity": 7, "raman_active": false, "kinetic_energy": "O 99%", "motion": "turns TaO₄ groups"}, {"frequency_cm-1": 327, "symmetry": "Ag", "relative_intensity": null, "raman_active": true, "kinetic_energy": "O 91%", "motion": "bends TaO₄ groups"}, {"frequency_cm-1": 338, "symmetry": "Bg", "relative_intensity": null, "raman_active": true, "kinetic_energy": "O 95%", "motion": "turns TaO₄ groups"}, {"frequency_cm-1": 346, "symmetry": "Ag", "relative_intensity": null, "raman_active": true, "kinetic_energy": "O 99%", "motion": "bends TaO₄ groups"}, {"frequency_cm-1": 346, "symmetry": "Bu (⊥ b)", "relative_intensity": 30, "raman_active": false, "kinetic_energy": "O 96%", "motion": "turns TaO₄ groups"}, {"frequency_cm-1": 383, "symmetry": "Bg", "relative_intensity": null, "raman_active": true, "kinetic_energy": "O 92%", "motion": "turns TaO₄ groups"}, {"frequency_cm-1": 399, "symmetry": "Bu (⊥ b)", "relative_intensity": 18, "raman_active": false, "kinetic_energy": "O 97%", "motion": "turns TaO₄ groups"}, {"frequency_cm-1": 429, "symmetry": "Bg", "relative_intensity": null, "raman_active": true, "kinetic_energy": "O 99%", "motion": "bends TaO₄ groups"}, {"frequency_cm-1": 442, "symmetry": "Au (∥ b)", "relative_intensity": 36, "raman_active": false, "kinetic_energy": "O 94%", "motion": "bends TaO₄ groups"}, {"frequency_cm-1": 456, "symmetry": "Bg", "relative_intensity": null, "raman_active": true, "kinetic_energy": "O 100%", "motion": "bends TaO₄ groups"}, {"frequency_cm-1": 490, "symmetry": "Ag", "relative_intensity": null, "raman_active": true, "kinetic_energy": "O 99%", "motion": "bends TaO₄ groups"}, {"frequency_cm-1": 549, "symmetry": "Bu (⊥ b)", "relative_intensity": 100, "raman_active": false, "kinetic_energy": "O 86%", "motion": "stretches Ta–O antisymmetrically"}, {"frequency_cm-1": 555, "symmetry": "Au (∥ b)", "relative_intensity": 4, "raman_active": false, "kinetic_energy": "O 99%", "motion": "bends TaO₄ groups"}, {"frequency_cm-1": 646, "symmetry": "Au (∥ b)", "relative_intensity": 42, "raman_active": false, "kinetic_energy": "O 97%", "motion": "stretches Ta–O antisymmetrically"}, {"frequency_cm-1": 664, "symmetry": "Bu (⊥ b)", "relative_intensity": 87, "raman_active": false, "kinetic_energy": "O 92%", "motion": "stretches Ta–O antisymmetrically"}, {"frequency_cm-1": 673, "symmetry": "Bg", "relative_intensity": null, "raman_active": true, "kinetic_energy": "O 96%", "motion": "stretches Ta–O antisymmetrically"}, {"frequency_cm-1": 676, "symmetry": "Ag", "relative_intensity": null, "raman_active": true, "kinetic_energy": "O 95%", "motion": "stretches Ta–O antisymmetrically"}, {"frequency_cm-1": 714, "symmetry": "Bg", "relative_intensity": null, "raman_active": true, "kinetic_energy": "O 94%", "motion": "stretches Ta–O antisymmetrically"}, {"frequency_cm-1": 804, "symmetry": "Au (∥ b)", "relative_intensity": 8, "raman_active": false, "kinetic_energy": "O 100%", "motion": "stretches Ta–O symmetrically"}, {"frequency_cm-1": 825, "symmetry": "Ag", "relative_intensity": null, "raman_active": true, "kinetic_energy": "O 98%", "motion": "stretches Ta–O"}]}, "ground_state": {"method": "r²SCAN", "program": "our DFT code", "energy_above_hull_meV_per_atom": 0, "magnetic_order_without_4f_moments": "none"}, "notes_on_the_results": {"notes": ["The second strongest line, at 664 cm⁻¹, is 87% as strong as the strongest, so a small error could make them change places.", "The Born charges, as means over directions and each element's atoms, are 4.16 for Er, 5.53 for Ta and −2.42 for O. A line's dipole needn't follow from the mean Born charges, since their principal values run from 4.55 to 6.63 for Ta and from −3.96 to −1.35 for O."]}, "run_times": {"this_property": ["Our DFT code, r²SCAN DFPT Γ-point phonons, permittivity and Born charges with their ground state (12 atoms, 75 k-points, 144-point k-mesh for the field's response in a reduced basis, 672-point k-mesh for the sum of the electric susceptibility): 5.0 min on 16 vCPUs (Intel Xeon)."]}}